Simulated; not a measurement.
{"formula": "Ga3AsS3", "space_group": "Cm", "property": "refractive index and optical absorption", "method": {"name": "r²SCAN by independent particles, moved to HSE06's gap, without excitons, local fields, phonons or spin–orbit coupling", "program": "dft", "known_error": "In our tests on 54 crystals with direct gaps over 1.2 eV, it missed the refractive index measured below the gap by 3% on average, while Abbe numbers were about a quarter too high, and absorption near the edge was often only half the measured."}, "notes": ["The onsets share the error of HSE06's gap. In our tests on 150 semiconductors to which it gave 1 to 4 eV, HSE06 missed the measured gap by 0.3 eV on average, and was up to about 1 eV too narrow in ionic ones.", "The remaining notes are on the crystal's structure and ground state.", "The gap in r²SCAN is typically 20 to 30% too narrow, by our tests."], "caution": "Some of these results are doubtful; see the notes after them.", "structure": {"cell": {"a": 12.757, "b": 3.783, "c": 6.638, "beta": 99.28}, "sites": [["Ga", "2a", 0, 0, 0], ["Ga", "2a", 0.2238, 0, 0.7624], ["Ga", "2a", 0.4926, 0, 0.4969], ["As", "2a", 0.418, 0, 0.8096], ["S", "2a", 0.1756, 0, 0.0666], ["S", "2a", 0.6749, 0, 0.5527], ["S", "2a", 0.9311, 0, 0.3077]], "relaxed_in": "r²SCAN", "starting_structure": "a calculated one, made by putting other elements into a structure from the Materials Project or the Crystallography Open Database and relaxing it with the learned potential PET-OMat"}, "values": {"refractive_index_at_long_wavelengths": 2.54, "electronic_permittivity": 6.44, "refractive_index_at_589_nm": 2.73, "refractive_index_at_589_nm_by_polarisation": {"at 25° from a": 2.72, "at 34° from c": 2.73, "along b": 2.75}, "birefringence_at_long_wavelengths": 0.017, "birefringence_at_589_nm": 0.03, "abbe_number": null, "onset_of_direct_absorption_at_1_per_μm_eV": 2.5, "onset_above_band_gap_eV": 0.74, "onset_of_direct_absorption_at_10_per_μm_eV": 3.5, "direct_absorption_at_589_nm_per_μm": 0.81, "efficiency_of_an_ideal_solar_cell_0.5_μm_thick_by_direct_absorption_percent": 14.3}, "ground_state": {"method": "r²SCAN", "program": "dft", "energy_above_hull_meV_per_atom": 22, "magnetic_order": "none"}, "notes_on_the_results": {"notes": ["Every transition is moved up by 0.55 eV, which makes the least direct gap 1.91 eV, as in HSE06. The band gap in HSE06 is 1.76 eV, and without phonons nothing is absorbed between the two.", "The transition across r²SCAN's least direct gap, at Γ, is allowed: its Kane energy 2|p|²/m is 1.12 eV, as a mean over polarisations.", "Direct absorption that is under 1 per μm, but can still matter in a thick piece, begins at the least direct gap of 1.91 eV.", "Some polarisation reaches 1 per μm at 1.95 eV, and at 2.90 eV all of them do, a spread of 0.95 eV. The first polarisation lies along b and the last at 8° from a, 90° apart. In between, the strongest absorption falls back to 1.9 per μm, at 2.36 eV.", "Up to 9 eV, the mean ε₂, smoothed, has a peak of 12 at 5.7 eV.", "Light of 589 nm lies above the direct gap, so the index there is the real part of a complex one, which we haven't tested and which can change fast with the wavelength. The mean index rises by 0.1457 from 656 to 486 nm, for an Abbe number of 11.9, which doesn't count, since the crystal absorbs at or near those wavelengths.", "Sunlight (AM1.5G) offers 20.7 mA/cm² above the band gap of 1.76 eV, of which a film 500 nm thick on a mirror, with no reflection at its front, absorbs 10.8 by direct transitions. With only the radiative loss of a perfect absorber with that gap, a film's efficiency would be 14.3%."]}, "run_times": {"this_property": ["HSE06 single point with band energies (7 atoms, 96 k-points, bands at 3 k-points): 26 s on 16 vCPUs (AMD EPYC).", "r²SCAN single point with independent-particle optics, 2 runs (7 atoms, 120 k-points): 14 s (1 k-point for the optics, 11 empty bands) and 5.0 min (31 empty bands) on 4 vCPUs (AMD EPYC).", "Together these used 28 vCPU-minutes."]}}